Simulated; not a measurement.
{"formula": "Ta5VSn2", "space_group": "P-4m2", "property": "altermagnetism and spin splitting", "method": {"name": "r²SCAN", "program": "dft", "known_error": "Its classing of a given order agreed with a second analysis for all 137 antiferromagnets in our tests, so it is as sure as the calculated order and structure."}, "notes": ["In the calculated order, spins are parallel out to 5.24 Å, and opposed in all of the V–V pairs at 5.26 Å and in 2/3 at 7.43 Å. The real crystal's pattern can be another.", "The values leave out spin–orbit coupling.", "The remaining notes are on the crystal's structure and ground state.", "r²SCAN puts grey tin, the reference for Sn, about 0.1 eV per atom too far below white tin, the metal (against the real difference in Mehl et al., arXiv:2010.07168). So a metal's formation energy can be about 0.1 eV too high for each Sn atom, as our fit to measured intermetallics also finds, with a wide scatter. That changes its energy above the hull only where elemental Sn is a competing phase.", "r²SCAN can give a metal moments that are too large, or that the real one lacks, and can choose the wrong order."], "structure": {"cell": {"a": 5.26, "c": 5.24}, "sites": [["Ta", "1a", 0, 0, 0], ["Ta", "4k", 0.2501, 0.5, 0.2414], ["V", "1d", 0, 0, 0.5], ["Sn", "2g", 0, 0.5, 0.7409]], "relaxed_in": "r²SCAN", "starting_structure": "a calculated one from the Open Quantum Materials Database"}, "values": {"is_altermagnet": false, "largest_spin_moment_within_a_sphere_μB": 1.32}, "ground_state": {"method": "r²SCAN", "program": "dft", "energy_above_hull_meV_per_atom": 28, "magnetic_order": "antiferromagnetic"}, "notes_on_the_results": {"notes": ["It isn't an altermagnet, since a translation takes one spin's atoms to the other's, which makes the two spins' bands the same at every k-point. None of the orders that were searched is one."]}}